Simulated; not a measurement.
{"title": "NH₃(g) → NH₂* + H*, at an atom of a step's edge and the lower terrace's nearest (bare C and bare Si) on otherwise H-covered 4H-SiC(0001) with bilayer steps", "sort": "dissociative adsorption", "process": "epitaxy on 4H-SiC from the vapour, or its doping, pretreatment or contamination", "equation": "NH₃(g) → NH₂* + H*", "surface": "H-covered 4H-SiC(0001) with bilayer steps: the face that ends in Si, with a strip of the top bilayer, four zigzag chains wide, that runs along ⟨11-20⟩ and repeats every eight. The slab is two atomic layers thinner between the strips. The site is at the edge that ends in atoms with one dangling bond each. At the other edge, a top atom of Si is bonded to the lower terrace, and one of C bears two H. The terraces are far narrower than an off-axis wafer's, and only one of the polytype's two sorts of bilayer is on top. Each dangling bond bears H, except at the reacting site. The site is an atom of a step's edge and the lower terrace's nearest (C and Si), which are bare. What it costs to uncover a site isn't counted. In the equation, * marks a group on the surface.", "molecules": ["ammonia"], "series": [{"series": "dissociative adsorption, as the reaction changes (crystal: 4H-SiC; face: (0001) with bilayer steps; cover of the other sites: H; at an atom of a step's edge and the lower terrace's nearest (bare C and bare Si))", "what_changes": "the reaction", "here": "NH₃(g) → NH₂* + H*"}, {"series": "dissociative adsorption, as the site changes (reaction: NH₃(g) → NH₂* + H*; crystal: 4H-SiC; face: (0001) with bilayer steps; cover of the other sites: H)", "what_changes": "the site", "here": "at an atom of a step's edge and the lower terrace's nearest (bare C and bare Si)"}, {"series": "dissociative adsorption, as the face changes (reaction: NH₃(g) → NH₂* + H*; crystal: 4H-SiC; cover of the other sites: H; site: an atom of a step's edge and the lower terrace's nearest)", "what_changes": "the face", "here": "(0001) with bilayer steps, at an atom of a step's edge and the lower terrace's nearest (bare C and bare Si)"}], "method": {"slab": "The slab has 6 atomic layers, and was built at the bulk's r²SCAN+rVV10 lattice constants. Its lowest two layers are held, as is the underside's ending of H. The top's reconstruction and cover were chosen, and weren't tested against others. For this record DFT relaxed all but the 96 held atoms of the slab's 222 (Si₈₀C₈₀H₆₂), in a periodic cell of 12.30 by 21.30 Å at 90° (2.62 nm²) that is 22.5 Å high.", "dft": "Plane-wave PAW DFT in our DFT code, with a cutoff of 510 eV (around which the plane waves fade out), the single k-point (0.25, 0.25), Gaussian smearing of 0.02 eV and a dipole correction. Each gas is one molecule in a box, at the same cutoff. Structures were converged on r²SCAN+rVV10's own forces, to 0.03 eV/Å unless a doubt says otherwise, by our optimiser, in which a learned potential only chooses the next point. Each energy is then a single point with a search for lower electronic states, magnetic ones included. The values in HSE06-D3(BJ), rev-vdW-DF2 and RPBE are such single points on r²SCAN+rVV10's structures, and not those methods' own minima or saddles. RPBE has no dispersion term, so can put a state that dispersion binds, as it does a large adsorbed molecule, far too high.", "search": "Paths were searched with the potential PET-MAD (PET-MAD-S 1.6, learned from r²SCAN without spin), with D3(BJ) added. From 2 choices of reacting atoms it relaxed 80 poses with the bonds half made, tried to climb from 2 of them to saddles, and drove the bonds from 10 other starts, and found 5 paths, repeats included. The choices were of these sorts: NH₂ goes to the C atom and H to the Si atom; NH₂ goes to the Si atom and H to the C atom. DFT puts this surface lowest with opposed spins on its two bare atoms, but the potential knows no spin and searched on the closed shell's structure, so a radical's route could have been missed. One of the lowest paths was then tried in DFT. A lower path, or another reaction altogether, may exist. Any barrier between the gas and the path's start wasn't searched for in DFT.", "zero_point_terms": "They are harmonic, from the vibrations of 14 atoms at and around the reacting bonds, with all the others held. Each is for r²SCAN+rVV10's own states, and needn't suit a method whose value is between others."}, "known_errors": ["This sort of step missed our check against measurements. Against 3 measured activation energies of hydrides' and HCl's sticking on Si(001) and Ge(001), with zero-point terms added and the lowest of our mechanisms for each, r²SCAN+rVV10 was off by 0.33 eV on average (98% of their mean size), and too low in each. On the same structures the error was 0.26 eV (77%) in HSE06-D3(BJ), 0.21 eV (62%) in rev-vdW-DF2, 0.19 eV (57%) in RPBE. An apparent activation energy of sticking is only a rough measure of the saddle's energy from the gas.", "In 94 random steps of this kind, a second search with two to four times the tries found a path more than 0.1 eV lower, or one with no barrier, in 6, where barriers averaged 1.0 eV. Six slower ones hadn't ended, and neither search can find a mechanism that wasn't among its routes.", "On our structures, mostly of non-metals, VASP's single points repeated 133 of r²SCAN+rVV10's barriers to 0.008 eV on average (1% of their mean size), and 159 reaction energies to 0.012 eV (1%). A finer k-mesh moved such values by under 0.01 eV on average (under 1%), and by 0.17 eV at most.", "Energies are electronic ones, extrapolated to no smearing, with no zero-point, thermal or entropy terms and no spin–orbit coupling. They hold for this slab and coverage, and the slab's size wasn't varied for this case."], "reacting_bonds": {"site_and_mechanism": "NH₂ goes to the Si atom and H to the C atom", "bonds_to_form": ["N223–Si50", "H224–C30"], "bonds_to_break": ["N223–H224"]}, "outcome": "No barrier was found along this path. DFT followed it downhill to the reacted state. It starts 0.27 eV below the reactants apart, with the gas's nearest atom 2.4 Å from one of the surface's. That took a rough scan of the bonds' lengths out of a shallow minimum, which rose by no more than 0.03 eV.", "values": [{"quantity": "barrier from the path's start to its end", "definition": "No saddle was found, in r²SCAN+rVV10. The other methods didn't test that.", "eV": {"r²SCAN+rVV10": 0.0}}, {"quantity": "adsorption energy", "definition": "The energy of the path's start less that of the reactants apart. It's negative where the gas binds, before it reacts. Only places near the reacting sites were searched.", "eV": {"r²SCAN+rVV10": -0.27, "HSE06-D3(BJ)": -0.29, "rev-vdW-DF2": -0.27, "RPBE": -0.02}, "agreement": "The slab's 3 methods with dispersion agree on the sign, and span 0.02 eV, or 7% of r²SCAN+rVV10's value.", "zero_point_term_to_add_eV": {"r²SCAN+rVV10": 0.03}}, {"quantity": "reaction energy", "definition": "The energy of the path's end less that of the reactants apart. It's negative where the step releases energy. The product is the minimum in which this path ends, and may not be the lowest.", "eV": {"r²SCAN+rVV10": -4.08, "HSE06-D3(BJ)": -4.27, "rev-vdW-DF2": -3.97, "RPBE": -3.3}, "agreement": "The slab's 3 methods with dispersion agree on the sign, and span 0.30 eV, or 7% of r²SCAN+rVV10's value. RPBE, without dispersion, has the same sign as r²SCAN+rVV10.", "zero_point_term_to_add_eV": {"r²SCAN+rVV10": 0.1}}], "states": {"about": "All of these are r²SCAN+rVV10's, unless a key names another method. An atom's number is its place in the cell, and a bonded neighbour is any atom within about 1.3 times the sum of the covalent radii, which at a saddle can be a mere contact. Energies count from the surface before the step, with any arriving gas far away. Stiff vibrations are the harmonic ones above 1300 cm⁻¹, of the atoms around the reacting bonds alone. Bader's charges are left out where their basins were doubtful, and on a slab with covalent bonds between like atoms, where their signs can mislead. Löwdin's are on another scale, and are too positive by the electrons that their orbitals miss, as their mean shows. Atoms' moments are Hirshfeld's. A slab's gap and edges are those of the whole thin slab at its k-points, surface states and underside included, so they aren't the material's own. Those points omit Γ, so they can overstate even the slab's gap, and serve only to compare states. Where a molecule has no bound empty level, its LUMO is a state of its box. The dipole is the whole cell's, and is positive where its positive end is on top.", "in_order": [{"state": "the surface before the step", "is": "a minimum", "stiff_vibrations_per_cm": [2176, 2184], "bonded_neighbours_Å": {"C30": "Si46 1.84, Si14 1.84, Si15 1.85", "Si50": "C82 1.88, C86 1.88, C85 1.88"}, "loewdin_charges_e": {"C30": -0.8, "Si50": 0.83, "mean of all atoms": 0.04}, "moments_muB": {"cell": 0.0, "C30": 0.57, "Si50": -0.55}, "gap_eV": {"r²SCAN+rVV10": 1.09, "HSE06-D3(BJ)": 1.58}, "band_edges_from_the_vacuum_eV": {"r²SCAN+rVV10": {"highest_filled": -5.36, "lowest_empty": -4.27}, "HSE06-D3(BJ)": {"highest_filled": -5.56, "lowest_empty": -3.98}}, "dipole_e_Å": -2.43}, {"state": "the arriving gas", "is": "a molecule of NH₃", "lengths_Å": {"N223–H224": 1.01}, "stiff_vibrations_per_cm": [1670, 1671, 3473, 3592, 3595], "bonded_neighbours_Å": {"N223": "H224 1.01, H225 1.01, H226 1.01", "H224": "N223 1.01"}, "loewdin_charges_e": {"N223": -0.82, "H224": 0.33, "mean of all atoms": 0.04}, "homo_lumo_gap_eV": {"r²SCAN+rVV10": 6.23, "HSE06-D3(BJ)": 6.76}}, {"state": "the path's start", "is": "a minimum", "energy_eV": -0.27, "lengths_Å": {"N223–Si50": 3.76, "H224–C30": 3.2, "N223–H224": 1.01}, "stiff_vibrations_per_cm": [1654, 1658, 2170, 2178, 3447, 3570, 3580], "bonded_neighbours_Å": {"C30": "Si46 1.84, Si14 1.85, Si15 1.85", "Si50": "C82 1.87, C86 1.88, C85 1.89", "N223": "H226 1.01, H225 1.01, H224 1.01", "H224": "N223 1.01"}, "loewdin_charges_e": {"C30": -0.8, "Si50": 0.84, "N223": -0.8, "H224": 0.32, "mean of all atoms": 0.04}, "moments_muB": {"cell": 0.0, "C30": 0.56, "Si50": -0.53}, "gap_eV": {"r²SCAN+rVV10": 1.0, "HSE06-D3(BJ)": 1.5}, "dipole_e_Å": -2.26}, {"state": "the path's end", "is": "a minimum", "energy_eV": -4.08, "lengths_Å": {"N223–Si50": 1.73, "H224–C30": 1.1, "N223–H224": 2.56}, "stiff_vibrations_per_cm": [1576, 2168, 2176, 3040, 3548, 3633], "bonded_neighbours_Å": {"C30": "H224 1.10, Si15 1.87, Si14 1.87, Si46 1.88", "Si50": "N223 1.73, C85 1.88, C86 1.88, C82 1.89", "N223": "H225 1.01, H226 1.01, Si50 1.73", "H224": "C30 1.10"}, "loewdin_charges_e": {"C30": -0.94, "Si50": 1.24, "N223": -0.87, "H224": 0.21, "mean of all atoms": 0.04}, "gap_eV": {"r²SCAN+rVV10": 3.36, "HSE06-D3(BJ)": 3.99}, "dipole_e_Å": -2.3}]}, "structures": {"about": "Positions in Å of the reacting groups and the atoms that hold them, with the vacuum along +z. The slab is periodic in its plane, so two bonded atoms may be printed a cell apart. The minima and saddles are r²SCAN+rVV10's.", "the path's start": "Si14 3.06 8.80 12.76; Si15 6.15 8.79 12.76; C30 4.60 9.53 12.06; Si46 4.61 9.76 10.24; Si50 3.08 12.41 10.19; C82 3.07 10.63 9.60; C85 1.54 13.32 9.61; C86 4.62 13.32 9.60; N223 2.59 12.30 13.92; H224 3.55 12.03 13.76; H225 2.45 12.30 14.92; H226 2.51 13.26 13.61", "the path's end": "Si14 3.07 8.76 12.75; Si15 6.15 8.76 12.75; C30 4.62 9.62 12.12; Si46 4.61 9.75 10.25; Si50 3.07 12.45 10.23; C82 3.08 10.66 9.62; C85 1.53 13.32 9.60; C86 4.62 13.32 9.59; N223 3.06 12.59 11.95; H224 4.59 10.63 12.54; H225 2.25 12.98 12.41; H226 3.90 12.90 12.43"}, "run_times": ["relaxations with the learned potential PET-MAD and D3(BJ) (222 atoms): 46 s on 8 vCPUs (AMD EPYC).", "r²SCAN+rVV10 relaxation in our DFT code, with the learned potential PET-MAD choosing the steps, 5 runs (222 to 226 atoms): 60 to 1,080 s each on 16 vCPUs (AMD EPYC).", "r²SCAN+rVV10 single point in our DFT code, with a search for lower electronic states, 7 runs (222 to 226 atoms): 189 to 400 s each on 16 vCPUs (AMD EPYC, Intel Xeon).", "search for the step's paths with the learned potential PET-MAD and D3(BJ) (226 atoms): 3,548 s on 16 vCPUs (Intel Xeon).", "r²SCAN+rVV10 relaxation of a molecule in our DFT code, with the learned potential PET-MAD choosing the steps (4 atoms): 12 s on 8 vCPUs (AMD EPYC).", "r²SCAN+rVV10 single point of a molecule in our DFT code, with a search for lower electronic states (4 atoms): 13 s on 8 vCPUs (AMD EPYC).", "r²SCAN+rVV10 search for saddles and their ends in our DFT code, with the learned potential PET-MAD choosing the steps (226 atoms): 3,654 s on 16 vCPUs (AMD EPYC).", "rev-vdW-DF2 single point of a molecule in our DFT code, with a search for lower electronic states (4 atoms): 10 s on 8 vCPUs (AMD EPYC).", "RPBE single point of a molecule in our DFT code, with a search for lower electronic states (4 atoms): 6 s on 8 vCPUs (AMD EPYC).", "HSE06-D3(BJ) single point of a molecule in our DFT code, with a search for lower electronic states (4 atoms): 11 s on 8 vCPUs (AMD EPYC).", "rev-vdW-DF2 single point in our DFT code, with a search for lower electronic states (222 atoms): 191 s on 16 vCPUs (AMD EPYC).", "RPBE single point in our DFT code, with a search for lower electronic states (222 atoms): 183 s on 16 vCPUs (AMD EPYC).", "HSE06-D3(BJ) single point in our DFT code, with a search for lower electronic states (222 atoms): 29 s on one H200.", "rev-vdW-DF2 single points on 2 structures in our DFT code, with a search for lower electronic states (226 atoms): 310 s on 16 vCPUs (AMD EPYC).", "RPBE single points on 2 structures in our DFT code, with a search for lower electronic states (226 atoms): 214 s on 16 vCPUs (AMD EPYC).", "HSE06-D3(BJ) single points on 2 structures in our DFT code, with a search for lower electronic states (226 atoms): 45 s on one H200.", "r²SCAN+rVV10 force constants by finite differences in our DFT code, 3 runs (222 to 226 atoms): 1,340 to 4,918 s each on 16 vCPUs (AMD EPYC).", "r²SCAN+rVV10 force constants by finite differences in our DFT code (4 atoms): 40 s on 8 vCPUs (AMD EPYC)."]}